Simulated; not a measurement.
{"formula": "AgGaSe2", "space_group": "I-42d", "property": "the electronic and static permittivities, Born charges and optical vibrations at Γ", "method": {"name": "a repeat of the dielectric response, starting from the crystal as relaxed in r²SCAN", "program": "VASP 6.6.1; our DFT code", "the_first_calculation_was_run_in": "r²SCAN", "as_run": ["The electronic permittivity wasn't repeated. In r²SCAN the least direct gap is only 0.84 eV, and under 1 eV VASP's response needs more k-points than we give it time for. The ions' part of the permittivity wasn't repeated."], "the_first_calculation_in_general": "Perturbation theory gives the electronic permittivity and, except in most magnets, the Born charges. Where it can't take the ground state's functional, another stands in. Harmonic vibrations give the ions' part. Against measurements, r²SCAN's electronic permittivity was typically 5% off (HSE06's 2%), at worst 31% high or 66% low, and the top frequency 3%. Across 120 crystals, r²SCAN's static permittivity was typically 4% off below 20, and 21% above. Our DFT code gives the electrons' response and force constants. A repeat uses VASP. Our own scripts take slopes where runs give only forces or Berry phases, impose symmetry and sum rules, find the modes, and apply Gonze and Lee's formulas."}, "caution": "Some of these results are doubtful; see the notes after them.", "values": {"lowest_optical_vibration_at_Γ_in_cm⁻¹": 25, "highest_vibration_at_Γ_without_the_longitudinal_shift_in_cm⁻¹": 241}, "structure": {"cell": {"a": 6.016, "c": 10.995}, "sites": [["Ag", "4a", 0, 0, 0], ["Ga", "4b", 0, 0, 0.5], ["Se", "8d", 0.2823, 0.25, 0.125]], "relaxed_in": "r²SCAN", "starting_structure": "a measured one from the Crystallography Open Database"}, "notes_on_the_results": {"notes": ["The electronic permittivity wasn't repeated. In r²SCAN the least direct gap is only 0.84 eV, and under 1 eV VASP's response needs more k-points than we give it time for. The ions' part of the permittivity wasn't repeated.", "The Born charges weren't repeated either, so only the lowest and highest transverse frequencies count as repeated.", "VASP calculated the vibrations at Γ from displacements in r²SCAN, for the crystal as our DFT code relaxed it.", "Optical vibrations at Γ in cm⁻¹, each with the element that has the largest share of its kinetic energy: 25 (×2, 66% Ag), 54 (50% Ag), 54 (84% Ag), 81 (×2, 37% Ag), 129 (×2, 36% Ag), 146 (72% Se), 151 (100% Se), 153 (×2, 69% Se), 153 (51% Se), 172 (100% Se), 204 (100% Se), 234 (61% Ga), 238 (×2, 59% Ga), 238 (60% Se), 241 (×2, 50% Ga). In a polar crystal these are the transverse frequencies."]}, "run_times": {"this_calculation": ["Our DFT code, r²SCAN DFPT Γ-point phonons with their ground state, 2 runs (8 atoms): 2.0 min (5×5×5 k-mesh) and 7.3 min (432 k-points) on 16 vCPUs (AMD EPYC)."]}}